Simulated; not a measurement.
{"formula": "Ag2MgSnS4", "space_group": "I-4", "property": "point defect", "of": {"defect": "Mn on Sn's site"}, "method": {"name": "DD-RSH-CAM supercell at one k-point, with the atoms held where r²SCAN left them after a search in PBEsol, and corrected for its size", "program": "VASP 6.6.1, with our DFT code for the band gap and the permittivities, and pydefect 0.10.1 for the correction", "known_error": "Only four levels of V to Ni in semiconductors were checked, which were 0.5 eV from measured ones on average and up to 1.2."}, "notes": ["Where Mn has a partly filled d or f shell, its levels are less sure, since its structures and spins come from semilocal functionals, and a hybrid too can misplace such a shell.", "Only the nearest neighbours are listed, so longer bonds may be left out.", "The remaining notes are on the crystal's structure and ground state.", "r²SCAN puts Cu's and Ag's filled d levels too high, so such a compound's gap is typically 0.6 to 1.1 eV too narrow, and can close."], "caution": "Some of these results are doubtful; see the notes after them.", "values": {"host_band_gap_eV": 2.54, "stable_charges": [0, -1, -2], "transition_levels": [{"charges": "0/-1", "above_valence_band_eV": 0.7, "below_conduction_band_eV": 1.84}, {"charges": "-1/-2", "above_valence_band_eV": 1.33, "below_conduction_band_eV": 1.21}]}, "structure": {"cell": {"a": 5.84, "c": 11.214}, "sites": [["Ag", "2a", 0, 0, 0], ["Ag", "2c", 0, 0.5, 0.25], ["Mg", "2b", 0, 0, 0.5], ["Sn", "2d", 0, 0.5, 0.75], ["S", "8g", 0.2306, 0.254, 0.6254]], "relaxed_in": "r²SCAN", "starting_structure": "a calculated one from the Alexandria database"}, "ground_state": {"method": "r²SCAN", "program": "our DFT code", "energy_above_hull_meV_per_atom": 5, "magnetic_order": "none"}, "notes_on_the_results": {"notes": ["Charges from +3 to −3 were calculated, in a supercell of 48 atoms whose images lie 10.8 Å apart. There, at one mean-value k-point, away from Γ, VASP relaxed 35 defect structures with PBEsol, and then, with r²SCAN, the best at each charge that the defect held. A relaxation stops, often at its first step in the second functional, once it is predicted to gain under 4 meV more in the first or 8 meV in the second, and that gain is counted. One that runs out of steps may have up to 50 meV left. The size correction (after Kumagai and Oba) uses a static permittivity of 8.4.", "VASP then ran DD-RSH-CAM on six of the defect's structures and on the perfect cell, with the atoms held. Those are the states that were stable in r²SCAN or might become so, with any other spin that lay lowest in PBEsol but that neither of the two could hold, and the hybrid hasn't tested any other charge. The valence-band top is the perfect cell's highest level, moved by r²SCAN's step from its k-point to the true top, and the gap of 2.5 eV is DD-RSH-CAM's by our DFT code. These values leave out spin–orbit coupling, which hardly changes the ground state's gap. DD-RSH-CAM's share of exact exchange falls from 100% at short range to 17% at long range, which is the inverse of the crystal's electronic permittivity, and is half way between at 0.4 Å.", "As the Fermi level rises through the gap, the defect's charge goes from 0 to −1, then −2. (0/−1) lies 0.70 eV above the valence-band top and 1.84 eV below the conduction-band bottom. (−1/−2) lies 1.33 eV above the valence-band top and 1.21 eV below the conduction-band bottom. No positive state was found to be stable in the gap (though the crossing (+1/0) lies only 0.11 eV inside the valence band).", "Counting from the valence-band top, the study from r²SCAN's energies, in HSE06's gap of 1.9 eV, has (+1/0) at 0.50 eV; (0/−1) at 1.09 eV; (−1/−2) at 1.69 eV. That puts (+1/0) 1.43 eV, (0/−1) 0.84 eV and (−1/−2) 0.24 eV below HSE06's conduction-band bottom.", "At a charge of 0, with three unpaired electrons and 78% of the atoms' spin on one Mn, it has 4 S at 2.27 Å, where Sn had 4 S at 2.41 Å. At a charge of −1, with four unpaired electrons and 88% of the atoms' spin on one Mn, it has 4 S at 2.30 to 2.33 Å, where Sn had 4 S at 2.41 Å. At a charge of −2, with five unpaired electrons and 99% of the atoms' spin on one Mn, it has 4 S at 2.39 Å, where Sn had 4 S at 2.41 Å.", "In DD-RSH-CAM some of the charge is in a band at a charge of +3, so that state is left out.", "At a charge of +1, DD-RSH-CAM leaves a force of 1.7 eV/Å, net of any in the perfect cell, on an atom of a localised state that misses being stable by 0.11 eV, so that state might gain up to some tenths of an eV by relaxing."]}, "run_times": {"this_property": ["Our DFT code, r²SCAN DFPT permittivity and Born charges with their ground state (8 atoms, 128 k-points, further k-points of its own for the field's response): 29 s on 16 vCPUs (AMD EPYC).", "Our DFT code, RPA@r²SCAN dielectric matrix at one q-point with its ground state (8 atoms, 4 k-points, 798 empty bands, 150 eV screening cutoff): 14 s on 16 vCPUs (AMD EPYC).", "Our DFT code, DD-RSH-CAM single point (8 atoms, 75 k-points): 47 s on 16 vCPUs (AMD EPYC).", "Our DFT code, r²SCAN single point (8 atoms, 4×4×4 k-mesh): 9 s on 4 vCPUs (Intel Xeon).", "Our DFT code, HSE06 single point (8 atoms, 75 k-points): 37 s on 16 vCPUs (AMD EPYC).", "Our DFT code, r²SCAN single point with band energies (8 atoms, 5×5×5 k-mesh, bands at 4 k-points): 8 s on 4 vCPUs (AMD EPYC).", "Our DFT code, r²SCAN DFPT Γ-point phonons, permittivity and Born charges with their ground state (8 atoms, 128 k-points, further k-points of its own for the field's response): 54 s on 16 vCPUs (AMD EPYC).", "pydefect, finite-size charge corrections, 41 runs: 2 to 4 s each on 4 vCPUs, summing to 1.9 min.", "Its runs, timed or not, include those on the perfect crystal, and the semilocal search for the defect's structures."]}}